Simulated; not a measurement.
{"formula": "ScMgZr2N", "space_group": "P4/mmm", "property": "plasma frequency and Fermi velocity", "method": {"name": "r²SCAN", "program": "The DFT code and BoltzTraP2 26.3.1", "known_error": "In our tests on 28 metals, its plasma frequencies missed the measured ones by 13% in the median and were mostly too high, most of all in the magnets Fe and FeSn, at 1.7 and 2.6 times the measured."}, "notes": ["BoltzTraP2 interpolated the bands from 210 irreducible k-points. The sums over the Fermi surface are at 300 K, without spin–orbit coupling. The plasma frequency is Drude's, unscreened. All electrons are taken to have one mean free path λ, which isn't calculated. Correlations that make electrons heavier are left out."], "structure": {"cell": {"a": 4.52, "c": 4.484}, "sites": [["Sc", "1a", 0, 0, 0], ["Mg", "1c", 0.5, 0.5, 0], ["Zr", "2e", 0, 0.5, 0.5], ["N", "1b", 0, 0, 0.5]], "relaxed_in": "r²SCAN", "starting_structure": "a calculated one from the Alexandria database"}, "values": {"plasma_frequency_eV": 3.76, "rms_fermi_velocity_1e5_m_per_s": 4.76, "resistivity_times_mean_free_path_1e-16_ohm_m2": 16.7, "lowest_plasma_frequency_eV": 3.71, "highest_plasma_frequency_eV": 3.84, "resistivity_times_mean_free_path_along_best_axis_1e-16_ohm_m2": 15.9, "resistivity_times_mean_free_path_along_worst_axis_1e-16_ohm_m2": 17.1}, "ground_state": {"method": "r²SCAN", "program": "dft", "energy_above_hull_meV_per_atom": 41, "magnetic_order": "none"}, "notes_on_the_results": {"notes": ["The plasma frequency is 3.71 eV in the ab plane and 3.84 along c, with a root mean square of 3.76. On their own k-mesh, these sums have 0.44 states per eV and atom at the Fermi level.", "The resistivity times λ is 17.1 × 10⁻¹⁶ Ω m² in the ab plane and 15.9 along c, with a harmonic mean of 16.7."]}, "run_times": {"this_property": ["r²SCAN single point with band energies, 3 runs (5 atoms, 432 k-points): from 10 s (bands at 90 k-points) to 13 s (bands at 210 k-points) on 4 vCPUs (AMD EPYC), summing to 35 s.", "BoltzTraP2, band interpolation and Boltzmann transport, 2 runs (5 atoms, 6 bands): 4 s (90 irreducible k-points) and 5 s (210 irreducible k-points) on 4 vCPUs (AMD EPYC).", "Together these used 2.9 vCPU-minutes."]}}